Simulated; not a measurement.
{"formula": "Zn2SnO4", "space_group": "Imma", "property": "vacancy", "of": {"defect": "Zn vacancy", "site": ["Zn", "4c", 0.25, 0.25, 0.25], "charge": 0}, "method": {"name": "r²SCAN supercell, relaxed in a fixed cell", "program": "dft", "known_error": "In 25 pure metals the vacancy's energy was 0.3 eV from the measured one on average and up to 1.1 eV off, and five vacancies other than O's in compounds with a gap were 0.2 to 1.1 eV too low; no alloy or metallic compound was checked, and of magnetic compounds only two oxides, whose O vacancies were 0.3 and 0.9 eV too high."}, "notes": ["It is in a supercell of 84 atoms that repeats every 10.5 Å.", "In the compound the chemical potential of Zn is at most its element's, and wherever it is lower, the vacancy costs less by as much.", "Only the neutral defect was calculated, though in a crystal with a gap a charged one may cost less.", "An element's sites are numbered in the order in which the structure lists them.", "The values leave out spin–orbit coupling.", "The remaining notes are on the crystal's structure and ground state.", "The gap of an oxide of Zn, Cd, In or tetravalent Sn in r²SCAN is often half the real one."], "caution": "Some of these results are doubtful; see the notes after them.", "structure": {"cell": {"a": 5.996, "b": 6.236, "c": 8.672}, "sites": [["Zn", "4c", 0.25, 0.25, 0.25], ["Zn", "4e", 0, 0.25, 0.641], ["Sn", "4a", 0, 0, 0], ["O", "8h", 0, 0.0168, 0.2348], ["O", "8i", 0.2332, 0.25, 0.0008]], "relaxed_in": "r²SCAN", "starting_structure": "a calculated one from the Materials Project"}, "values": {"formation_energy_with_its_atom_put_in_its_element_eV": 5.69, "the_same_with_no_atom_moved_eV": 6.91, "element_as": "hcp Zn (space group P6_3/mmc)", "change_of_net_moment_muB": null}, "ground_state": {"method": "r²SCAN", "program": "dft", "energy_above_hull_meV_per_atom": 19, "magnetic_order": "none"}, "notes_on_the_results": {"notes": ["Of the sites that DFT relaxed, the cheapest is Zn1.", "Relaxing moves the nearest atoms: 6 O by 0.02 to 0.15 Å outwards. The distances that shorten by 0.4 Å or more, to under 3.6 Å, are 1 O–Zn from 3.78 to 2.07 Å, 1 Zn–Zn from 3.71 to 2.81 Å, 2 Sn–Zn from 5.23 to 3.60 Å and 2 O–Zn from 4.73 to 3.54 Å. One further Zn atom moves by 1.7 Å.", "It has no moment. A state with 2.0 μB lies 0.12 eV lower in this cell. It was set aside, since it lies higher once each has its estimated correction for band filling. That estimate is rough for such a vacancy, so its moment is unsure. The crystal's gap in r²SCAN is 1.58 eV, and the vacancy leaves 2.0 holes in the valence band or near it. Electrons or holes crowd the band of so small a cell, and an estimate of that, 0.23 eV, has been taken off the energy. Even so, the vacancy's energy can lie 0.5 eV from a lone one's.", "Many real oxides, nitrides and halides trap a hole on one or two anions beside a cation's vacancy, and a functional without exact exchange tends to spread it. So such a vacancy's empty levels may lie much deeper in the gap, and nothing here shows that it is a shallow acceptor.", "A learned potential (PET-OMat) gave DFT its first guesses. It also pushed the atoms around this vacancy to look for other minima, and the lowest that it reached in that way led DFT to the form that counts. Such a search can miss a still lower one. Seven further starting structures for DFT had a new bond between two of the vacancy's anions. Those gave no clearly lower form. Also relaxed: Zn1 from its first guess, 0.11 eV higher, but 0.10 eV lower without our estimates for crowded bands (its largest move is O's 0.19 Å); Zn2 from its first guess, 0.41 eV higher (its largest move is O's 0.21 Å); Zn1 from a starting structure with bonded anions, 0.52 eV higher (its largest move is O's 0.81 Å and its shortest new contact is O–O at 1.50 Å); Zn2 from a pushed guess, 0.79 eV higher; Zn1 from a starting structure with bonded anions, 1.77 eV higher; Zn1 from a starting structure with bonded anions, 1.96 eV higher; Zn2 from a starting structure with bonded anions, 1.97 eV higher; Zn1 from a starting structure with bonded anions, 2.22 eV higher; Zn2 from a starting structure with bonded anions, 2.96 eV higher.", "The remaining notes are on the crystal's structure and ground state.", "Learned potentials relaxed some other structures of this formula and put them higher, and DFT didn't calculate them, so one may still be lower."]}, "run_times": {"this_property": ["The learned potential PET-OMat, relaxations of a supercell with a vacancy (83 atoms, 2 defect positions): 62 s on 16 vCPUs (AMD EPYC).", "r²SCAN relaxation in a fixed cell, 10 runs (83 atoms, 6 k-points): from 21 s (5 steps) to 86 s (11 steps) on 16 vCPUs (AMD EPYC), summing to 8.9 min.", "r²SCAN relaxation in a fixed cell, 5 runs (83 atoms, 6 k-points): from 4 s (5 steps) to 6 s (spin-polarised, 4 steps) on one H100 GPU, summing to 26 s.", "r²SCAN relaxation in a fixed cell, 2 runs (6 k-points, 5 steps): 82 s (83 atoms) and 83 s (84 atoms) on 4 vCPUs (Intel Xeon).", "r²SCAN single point, 15 runs: from 4 s (14 atoms, 36 k-points) to 3.2 min (83 atoms, 6 k-points, spin-polarised) on 4 vCPUs, summing to 27 min.", "r²SCAN single point, 14 runs (83 atoms, 6 k-points, spin-polarised): 33 to 55 s each on 16 vCPUs (AMD EPYC), summing to 9.5 min.", "Together these used 7.2 vCPU-hours and 26 s of an H100.", "Its runs, timed or not, include those on the perfect crystal, but not any shared ones behind its element's energy."]}}